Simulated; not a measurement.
{"formula": "V6WMo", "space_group": "Amm2", "property": "magnetic moments under pressure", "method": {"name": "r²SCAN, from cells of slightly less and more volume with the shape and atoms relaxed, at 0 K", "program": "dft", "known_error": "In our tests of r²SCAN on three strongly magnetic metals, the net moment's fall with pressure was within 12% of the measured one in two of them, but three times too small in YFe₂, and in 29 crystals whose d ln m/d ln V was 1 or more, another meta-GGA found no magnetic order in half, and typically differed by a factor of two in the rest."}, "notes": ["The values leave out spin–orbit coupling."], "caution": "The crystal's structure or ground state is in some doubt; see the notes after the results.", "values": {"log_moment_slope_with_log_volume": 9.55, "hydrostatic_bulk_modulus_GPa": 189}, "structure": {"cell": {"a": 4.302, "b": 6.065, "c": 8.538}, "sites": [["V", "2a", 0, 0, 0], ["V", "2b", 0.5, 0, 0.2397], ["V", "4d", 0, 0.2483, 0.7431], ["V", "4e", 0.5, 0.2496, 0.9942], ["W", "2a", 0, 0, 0.4894], ["Mo", "2b", 0.5, 0, 0.7464]], "relaxed_in": "r²SCAN", "starting_structure": "a calculated one from the Alexandria database"}, "ground_state": {"method": "r²SCAN", "program": "dft", "energy_above_hull_meV_per_atom": 8, "magnetic_order": "antiferromagnetic"}, "notes_on_the_results": {"notes": ["With 2% less and more volume (steps of 0.02 in ln V), and the shape and atoms relaxed, in the same magnetic order, the pressure changes by +3.93 and −3.62 GPa, which is a bulk modulus of 189 GPa. Each 1% of volume changes a by 0.31%, b by 0.35% and c by 0.35%.", "The integral of the spin density's size, which is 0.36 μB per atom, changes by −20.94% when squeezed and by +17.24% when stretched, so d ln m/d ln V is 9.55.", "The remaining notes are on the crystal's structure and ground state.", "DFT often gives a metal weak moments that the real one lacks, so this one's may not be real."]}, "run_times": {"this_property": ["r²SCAN relaxation in a fixed cell, 7 runs (16 atoms, 384 k-points, spin-polarised): from 90 s (3 steps) to 2.4 min (5 steps) on 16 vCPUs, summing to 14 min."]}}